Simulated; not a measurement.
{"formula": "Hf2Pt2InSb", "space_group": "I-42d", "property": "Seebeck coefficient against doping and temperature", "of": {"carriers": "holes"}, "method": {"name": "Boltzmann equation at a constant relaxation time, on r²SCAN's bands with spin–orbit coupling", "program": "The DFT code and BoltzTraP2 26.3.1", "known_error": "In our tests on 18 doped crystals with gaps under 1 eV in r²SCAN, it missed 76 measured coefficients by 24 μV/K in the median, and nine in ten by under 100."}, "notes": ["BoltzTraP2 interpolated the bands from 203 k-points that symmetry leaves distinct, and misses further points near the edges by about 2 meV.", "In an intermetallic compound of a transition metal, HSE06 can make the gap far too wide.", "Each mass is that of one parabolic band with as many holes and the same conductivity or Seebeck coefficient. Those are of the holes alone, and count the undoped crystal's own among them.", "The values without an axis are for grains of all orientations side by side.", "While one sign of carrier conducts, the coefficient depends on how the relaxation time changes with energy, and not on its length. The second set of values has scattering in proportion to the density of states, which in doped crystals missed measurements by more, nearly always falling short, and sometimes had the wrong sign.", "The highest power factor is sought among the dopings of 10¹⁷ to 10²¹ per cm³ that give the coefficient the carriers' own sign, and leave the Fermi level within 0.5 eV of the gap.", "Doping only moves the Fermi level in the static crystal's bands, which is crude at 10²¹ per cm³. Phonon drag and polarons are left out, and whether the crystal can be so doped or so heated isn't calculated.", "The remaining notes are on the crystal's structure and ground state.", "In an intermetallic compound, boride, carbide or silicide of a transition metal, the gap in r²SCAN can be too wide as well as too narrow."], "caution": "Some of these results are doubtful; see the notes after them.", "structure": {"cell": {"a": 6.342, "c": 12.727}, "sites": [["Hf", "8c", 0, 0, 0.2451], ["Pt", "8d", 0.2553, 0.25, 0.125], ["In", "4a", 0, 0, 0], ["Sb", "4b", 0, 0, 0.5]], "relaxed_in": "r²SCAN", "starting_structure": "a calculated one from the Open Quantum Materials Database"}, "values": {"net_doping_per_cm3": [1e+18, 1e+19, 1e+20, 1e+21], "seebeck_coefficient_microvolt_per_K": {"300 K": [537, 340, 158, 44], "600 K": [628, 431, 238, 83], "900 K": [302, 474, 288, 114]}, "seebeck_coefficient_with_scattering_by_density_of_states_microvolt_per_K": {"300 K": [483, 288, 114, 12], "600 K": [570, 373, 183, 30], "900 K": [353, 416, 227, 53]}, "seebeck_coefficient_by_axis_microvolt_per_K": {"a": {"300 K": [537, 340, 158, 45], "600 K": [629, 432, 240, 85], "900 K": [309, 476, 291, 117]}, "c": {"300 K": [537, 340, 157, 42], "600 K": [625, 428, 236, 78], "900 K": [288, 469, 284, 109]}}, "conductivity_over_relaxation_time_1e18_per_ohm_m_s": {"300 K": [0.033, 0.33, 3.3, 27], "600 K": [0.031, 0.31, 3.0, 25], "900 K": [0.052, 0.27, 2.6, 22]}, "conductivity_over_relaxation_time_by_axis_1e18_per_ohm_m_s": {"a": {"300 K": [0.034, 0.34, 3.3, 28], "600 K": [0.032, 0.32, 3.1, 26], "900 K": [0.053, 0.28, 2.7, 23]}, "c": {"300 K": [0.032, 0.32, 3.2, 24], "600 K": [0.029, 0.29, 2.9, 22], "900 K": [0.049, 0.26, 2.5, 19]}}, "undoped_seebeck_coefficient_microvolt_per_K": {"600 K": 3, "900 K": -30}, "undoped_seebeck_coefficient_with_scattering_by_density_of_states_microvolt_per_K": {"600 K": 199, "900 K": 94}, "undoped_seebeck_coefficient_by_axis_microvolt_per_K": {"a": {"600 K": 28, "900 K": -24}, "c": {"600 K": -48, "900 K": -43}}, "undoped_conductivity_over_relaxation_time_1e18_per_ohm_m_s": {"600 K": 0.0013, "900 K": 0.044}, "undoped_conductivity_over_relaxation_time_by_axis_1e18_per_ohm_m_s": {"a": {"600 K": 0.0013, "900 K": 0.045}, "c": {"600 K": 0.0013, "900 K": 0.043}}, "undoped_carriers_of_each_sign_per_cm3": {"600 K": 2.1e+16, "900 K": 8e+17}, "fermi_level_below_the_valence_band_top_eV": {"300 K": [-0.1, -0.04, 0.04, 0.23], "600 K": [-0.25, -0.13, 0.0, 0.21], "900 K": [-0.4, -0.25, -0.06, 0.18]}, "conductivity_mass_in_electron_masses": {"300 K": [0.85, 0.85, 0.86, 1.1], "600 K": [0.91, 0.92, 0.93, 1.1], "900 K": [1.0, 1.0, 1.1, 1.3]}, "seebeck_mass_in_electron_masses": {"300 K": [1.4, 1.4, 1.4, 1.5], "600 K": [1.4, 1.4, 1.4, 1.4], "900 K": [1.4, 1.4, 1.4, 1.4]}, "highest_power_factor_over_relaxation_time_1e10_W_per_m_K2_s": {"300 K": 8.3, "600 K": 21, "900 K": 32}, "doping_at_that_power_factor_per_cm3": {"300 K": 1e+20, "600 K": 3e+20, "900 K": 5e+20}, "seebeck_coefficient_at_that_power_factor_microvolt_per_K": {"300 K": 137, "600 K": 147, "900 K": 165}, "gap_of_these_bands_eV": 0.92}, "ground_state": {"method": "r²SCAN", "program": "dft", "energy_above_hull_meV_per_atom": 0, "magnetic_order": "none"}, "notes_on_the_results": {"notes": ["The undoped crystal's own electrons and holes change the coefficient by 10 μV/K or more up to 10¹⁸ per cm³ at 900 K, and the second set's often at heavier doping and lower temperature too. Those values hang on the gap, and on giving electrons and holes the same relaxation time. HSE06 gives these bands a gap of 1.10 eV.", "The bands have a gap of 0.92 eV, against a gap of 1.01 eV without spin–orbit coupling.", "Within 0.3 eV of their top, the valence bands have maxima at Γ (one valley) and at Γ (one valley, 0.01 eV lower).", "The undoped values hang on the gap, and the coefficient above all on the assumption that electrons and holes have the same relaxation time. At 900 K the two sets disagree even in its sign, so the bands alone don't settle it. At 600 K they hold only for a perfect crystal, since a real one's defects can outnumber so few carriers. At 300 K the gap is too wide for the sums to give them."]}, "run_times": {"this_property": ["r²SCAN+SOC single point with band energies, 3 runs (12 atoms, 36 k-points): from 19 s (bands at 20 k-points) to 2.5 min (bands at 125 k-points) on 16 vCPUs, summing to 5.0 min.", "BoltzTraP2, band interpolation and Boltzmann transport (12 atoms, 26 bands, 203 irreducible k-points): 7 s on 4 vCPUs (AMD EPYC).", "BoltzTraP2, band interpolation and search for valleys (12 atoms, 26 bands, 203 irreducible k-points): 2 s on 4 vCPUs (AMD EPYC).", "Together these used 81 vCPU-minutes."]}}